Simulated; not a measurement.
{"property": "hyperfine couplings of a paramagnetic defect, as ESR and ENDOR would see them", "host": "anatase TiO₂", "formula": "TiO2", "defect": "Al on a site of Ti next to an interstitial H", "symbol": "Al_Ti–H_i", "charge": 1, "spin_S": "1/2", "method": "Every coupling is calculated by DFT, and not measured, in the plane-wave PAW program VASP 6.6.1 (a patched build), with the tensors as in Szász, Hornos, Marsman and Gali (Phys. Rev. B 88, 075202). Each is under its method's name: the screened hybrid HSE06; DD-PBE0, an unscreened hybrid with a share of 1/ε∞ = 0.166 of exact exchange (with ε∞ from r²SCAN in our DFT code); the meta-GGA r²SCAN; or the GGA PBEsol. With less exact exchange a trapped carrier tends to spread further. The cell has 162 sites, on r²SCAN's lattice from our DFT code, with the Γ point alone, a cutoff of 400 eV and the PAW files Al_GW, H, O and Ti_sv. The starting structure and the spin came from an earlier search over sites, shapes and spins, in r²SCAN and HSE06 in our DFT code. HSE06 relaxed it at that spin, aiming at forces under 0.05 eV/Å. Each method was then made self-consistent at that one structure and spin, from HSE06's orbitals. The contact term includes VASP's perturbative term for the core's polarisation at O and Ti, which VASP finds with a GGA's potential in every method. It leaves out the frozen core's polarisation at Al. The calculation is scalar-relativistic, with no spin–orbit coupling, and so has no g shift and no orbital term. It has no vibrations either. Nuclear spins, moments and abundances are from EasySpin's table, after Stone (IAEA INDC(NDS)-0658 and 0650).", "lab_check": "For nuclei other than transition-metal guests' own, the method passed its check against 73 measured couplings of 45 centres: HSE06's median error in a coupling's size was 7%, with 65 within 30%. DD-PBE0's was 7%, r²SCAN's 10% and PBEsol's 19%. HSE06's median error in 16 measured quadrupole couplings' sizes was 8%, and 58 of 71 centres had the point group of their source's model. Signs weren't checked, and many of the measured values were read from abstracts or from others' tables. Another 8 measured centres have no finished calculation.", "known_error": "In tests in HSE06 on a few centres, the largest coupling of the atom with the most spin changed by up to 7% in a cell twice as large (5 centres, in SiC, AlN, Si₃N₄ and HfO₂), by up to 3% with a higher cutoff and finer grids (9 centres), and by under 1% when relaxed further (10). In the first two of those tests, weaker couplings changed by up to 11% and 6%. All of those were at the Γ point. For five more centres in smaller cells of InGaZnO₄, In₂O₃ and ZnO, three of them at a mean-value point, the higher cutoff and finer grids changed none by over 4%. In narrower gaps the spin reaches further, and the errors are larger: for Se⁺ in Si, in PBEsol, 512 sites on a mesh changed the nearest Si's coupling by about 20%, and a weaker one by over a factor of two. Each PAW file was tested on a few small radicals or free ions, against all-electron X2C in PySCF in the same functional, with the coupling's operator by our own code. Each isotope below has VASP's error in a for the worst test with s-like spin, and for the worst with pure p or d spin, whose a comes from polarisation alone, where there was such a test. Those errors are percentages of the all-electron HSE06 value, and a positive one lies on the side away from zero. With p or d spin, much of r²SCAN's and PBEsol's difference from HSE06 in a is this error in the core's treatment, so b and the atoms' spins compare the functionals more fairly. The field gradients weren't tested in that way. Quadrupole couplings of B, Zn, Ga, Ge and In may be somewhat off. Searching 61 defects again, with three times the random moves, found a lower state at 7 of their 183 stable charges (4%).", "definitions": "Couplings are for H = S·A·I, with the state's whole spin S, and include the sign of the isotope's magnetic moment. The isotropic part a is the contact term. The axial part b is half of the dipolar principal value of largest size, so an axial tensor has a + 2b along its axis and a − b across it. At g = 2, 28.0 MHz splits a line by 1 mT. Vzz is the electric field gradient's principal value of largest size, and η is |Vxx − Vyy|/|Vzz|. In the methods other than HSE06, b and Vzz are from the principal values whose axes lie nearest to HSE06's. An atom's spin is the net spin, in electrons, of all the space that is nearer to it than to any other atom, so a vacancy's is shared among its neighbours. The parts by angular momentum are those within its PAW sphere, which misses much of a diffuse orbital and can take in some of a neighbour's. Places are in Å from the defect's middle. They and the axes are in the Cartesian frame of the primitive cell below. A small v is a vacancy.", "notes": ["The search met a lower state, at this charge or another, in which the host had rearranged further or another defect had formed. That state wasn't taken as a start.", "The quadrupole coupling of Al may be somewhat too small, through its PAW file."], "structure_in_HSE06": {"in_words": "One H lies between the sites, with 1 O at 0.98 Å. One Al lies on a 6-fold site of Ti, with 6 O at 1.84 to 1.98 Å. Those two atoms are 2.44 Å apart.", "atoms_as_element_x_y_z_spin": ["H -0.59 0.00 1.07 0.00", "Al 0.59 0.00 -1.07 -0.01", "O 0.37 0.00 0.89 0.00", "O -1.21 0.00 -1.47 0.00", "O 0.73 0.00 -2.96 0.01", "O 2.50 0.00 -1.20 0.88", "O 0.74 1.87 -0.65 0.04", "O 0.74 -1.87 -0.66 0.04", "O -1.20 1.91 1.73 0.00", "O -1.20 -1.92 1.73 0.00", "Ti 0.72 2.03 1.31 0.00", "Ti 0.73 -2.03 1.31 0.00", "O -3.02 0.00 0.91 0.00"]}, "spin_on_all_atoms_by_element": {"HSE06": {"Al": -0.01, "H": 0.0, "O": 1.05, "Ti": -0.04}, "DD-PBE0": {"Al": -0.01, "H": 0.0, "O": 1.05, "Ti": -0.04}, "r²SCAN": {"Al": -0.01, "H": 0.0, "O": 1.05, "Ti": -0.05}, "PBEsol": {"Al": -0.01, "H": 0.0, "O": 1.05, "Ti": -0.04}}, "isotopes": {"²⁷Al": {"I": "5/2", "γ/2π_MHz/T": 11.103, "Q_barn": 0.1466, "natural_abundance_percent": 100.0, "tests_on_radicals": {"with s-like spin": {"all_electron_a_in_HSE06_MHz": 640, "VASP's_error_percent": {"HSE06": -1, "r²SCAN": -5, "PBEsol": 0}}, "with pure p spin": {"all_electron_a_in_HSE06_MHz": -118, "VASP's_error_percent": {"HSE06": 4, "r²SCAN": 11, "PBEsol": -4}}, "VASP's_error_in_b_in_HSE06_percent": 0}}, "¹H": {"I": "1/2", "γ/2π_MHz/T": 42.577, "natural_abundance_percent": 99.9885, "tests_on_radicals": {"with s-like spin": {"all_electron_a_in_HSE06_MHz": 1440, "VASP's_error_percent": {"HSE06": 0, "r²SCAN": 1, "PBEsol": 0}}}}, "¹⁷O": {"I": "5/2", "γ/2π_MHz/T": -5.774, "Q_barn": -0.0256, "natural_abundance_percent": 0.038, "tests_on_radicals": {"with s-like spin": {"all_electron_a_in_HSE06_MHz": -275, "VASP's_error_percent": {"HSE06": 3, "r²SCAN": 15, "PBEsol": 6}}, "with pure p spin": {"all_electron_a_in_HSE06_MHz": -58.8, "VASP's_error_percent": {"HSE06": 5, "r²SCAN": 69, "PBEsol": 19}}, "VASP's_error_in_b_in_HSE06_percent": 2}}, "⁴⁷Ti": {"I": "5/2", "γ/2π_MHz/T": -2.404, "Q_barn": 0.302, "natural_abundance_percent": 7.44, "tests_on_radicals": {"with pure d spin": {"all_electron_a_in_HSE06_MHz": 54.8, "VASP's_error_percent": {"HSE06": 21, "r²SCAN": -7}}, "with s-like spin": {"all_electron_a_in_HSE06_MHz": -40.1, "VASP's_error_percent": {"HSE06": -18, "r²SCAN": 28, "PBEsol": -20}}, "VASP's_error_in_b_in_HSE06_percent": 6}}}, "about_the_shells": "No symmetry was imposed on the runs. The approximate point group has those of the crystal's operations that keep the nearby atoms within 0.07 Å (0.2 Å in a flexible network, if its bonds match), and the main spins and their couplings within 15%, in HSE06 or on a mesh if one was run. Spins and tensors are averaged over it, since the supercell and its k-point often have less symmetry than the defect. Where they split like nuclei by more than that, the group found is too low. A shell is the nuclei of one element that lie about as far from the defect's middle and whose principal values match within about 5% of the largest, by symmetry or by chance. Its values are their mean, and its place, neighbours and axis are those of one of them. Only the defect's own atoms, those with the most spin and the most strongly coupled are given, and none that lies nearly as close to the defect's image in the next cell. The values are for one frozen structure, whose spin can be gathered on fewer atoms than ESR finds. A real centre that hops or tunnels between like distortions shows their average, and one on another of the host's sites may differ.", "approximate_point_group": "Cs", "shells": [{"nucleus": "²⁷Al", "count": 1, "role": "the defect's own", "place_Å": "0.59 0.00 -1.07", "from_the_nearest_atom_with_the_most_spin_Å": 1.92, "neighbours": "6 O at 1.84 to 1.98 Å", "spin_on_each_atom": {"HSE06": -0.007, "DD-PBE0": -0.007, "r²SCAN": -0.008, "PBEsol": -0.006}, "spin_in_its_sphere_in_HSE06": {"s": -0.002, "p": -0.004, "d": -0.002}, "isotropic_a_MHz": {"HSE06": -19.9, "DD-PBE0": -19.3, "r²SCAN": -20.1, "PBEsol": -18.8}, "axial_b_MHz": {"HSE06": 1.16, "DD-PBE0": 1.12, "r²SCAN": 0.97, "PBEsol": 0.84}, "principal_values_in_HSE06_MHz": [-21.1, -21.0, -17.6], "axis_of_b_in_HSE06": "0.98 0.00 -0.18", "quadrupole_coupling_eQVzz/h_MHz": {"HSE06": -2.87, "DD-PBE0": -3.04, "r²SCAN": -3.13, "PBEsol": -3.67}, "η_in_HSE06": 0.48}, {"nucleus": "¹H", "count": 1, "role": "the defect's own", "place_Å": "-0.59 0.00 1.07", "from_the_nearest_atom_with_the_most_spin_Å": 3.83, "neighbours": "1 O at 0.98 Å", "spin_on_each_atom": {"HSE06": 0.0, "DD-PBE0": 0.0, "r²SCAN": 0.0, "PBEsol": 0.0}, "isotropic_a_MHz": {"HSE06": -0.41, "DD-PBE0": -0.41, "r²SCAN": -0.55, "PBEsol": -0.4}, "axial_b_MHz": {"HSE06": 1.2, "DD-PBE0": 1.17, "r²SCAN": 1.14, "PBEsol": 1.01}, "principal_values_in_HSE06_MHz": [2.0, -1.82, -1.41], "axis_of_b_in_HSE06": "0.78 0.00 -0.62"}, {"nucleus": "¹⁷O", "count": 1, "role": "the one with the most spin in HSE06", "place_Å": "2.50 0.00 -1.20", "neighbours": "1 Al at 1.92 Å and 2 Ti at 2.08 to 2.35 Å", "spin_on_each_atom": {"HSE06": 0.882, "DD-PBE0": 0.842, "r²SCAN": 0.818, "PBEsol": 0.683}, "spin_in_its_sphere_in_HSE06": {"s": 0.013, "p": 0.703}, "isotropic_a_MHz": {"HSE06": -52.2, "DD-PBE0": -44.3, "r²SCAN": -100, "PBEsol": -27.8}, "core's_part_of_a_in_HSE06_MHz": 111, "axial_b_MHz": {"HSE06": -130, "DD-PBE0": -125, "r²SCAN": -122, "PBEsol": -99.8}, "principal_values_in_HSE06_MHz": [-312, 78.5, 76.8], "axis_of_b_in_HSE06": "0.00 1.00 0.00", "quadrupole_coupling_eQVzz/h_MHz": {"HSE06": -14.2, "DD-PBE0": -13.5, "r²SCAN": -13.1, "PBEsol": -10.1}, "η_in_HSE06": 0.25}, {"nucleus": "¹⁷O", "count": 2, "place_Å": "0.74 1.87 -0.65", "from_the_nearest_atom_with_the_most_spin_Å": 2.63, "neighbours": "1 Al at 1.92 Å and 2 Ti at 1.92 to 1.97 Å", "spin_on_each_atom": {"HSE06": 0.036, "DD-PBE0": 0.044, "r²SCAN": 0.05, "PBEsol": 0.072}, "spin_in_its_sphere_in_HSE06": {"s": 0.002, "p": 0.032}, "isotropic_a_MHz": {"HSE06": -10.3, "DD-PBE0": -9.78, "r²SCAN": -12.9, "PBEsol": -8.26}, "core's_part_of_a_in_HSE06_MHz": 5.18, "axial_b_MHz": {"HSE06": -6.38, "DD-PBE0": -7.63, "r²SCAN": -8.53, "PBEsol": -11.3}, "principal_values_in_HSE06_MHz": [-23.0, -3.96, -3.82], "axis_of_b_in_HSE06": "0.86 -0.46 -0.23", "quadrupole_coupling_eQVzz/h_MHz": {"HSE06": -1.65, "DD-PBE0": -1.58, "r²SCAN": -1.42, "PBEsol": -1.41}, "η_in_HSE06": 0.32}, {"nucleus": "¹⁷O", "count": 2, "place_Å": "4.41 -1.88 -0.66", "from_the_nearest_atom_with_the_most_spin_Å": 2.73, "neighbours": "3 Ti at 1.92 to 1.99 Å", "spin_on_each_atom": {"HSE06": 0.034, "DD-PBE0": 0.04, "r²SCAN": 0.044, "PBEsol": 0.058}, "spin_in_its_sphere_in_HSE06": {"s": 0.001, "p": 0.03}, "isotropic_a_MHz": {"HSE06": -8.1, "DD-PBE0": -7.6, "r²SCAN": -10.2, "PBEsol": -6.4}, "core's_part_of_a_in_HSE06_MHz": 5.01, "axial_b_MHz": {"HSE06": -6.05, "DD-PBE0": -6.92, "r²SCAN": -7.53, "PBEsol": -9.14}, "principal_values_in_HSE06_MHz": [-20.2, -2.13, -1.98], "axis_of_b_in_HSE06": "0.90 -0.39 0.20", "quadrupole_coupling_eQVzz/h_MHz": {"HSE06": -1.18, "DD-PBE0": -1.1, "r²SCAN": -0.99, "PBEsol": -1.0}, "η_in_HSE06": 0.73}, {"nucleus": "⁴⁷Ti", "count": 1, "place_Å": "4.58 0.00 -1.04", "from_the_nearest_atom_with_the_most_spin_Å": 2.08, "neighbours": "6 O at 1.85 to 2.08 Å", "spin_on_each_atom": {"HSE06": -0.022, "DD-PBE0": -0.023, "r²SCAN": -0.024, "PBEsol": -0.021}, "spin_in_its_sphere_in_HSE06": {"s": -0.001, "p": -0.003, "d": -0.021}, "isotropic_a_MHz": {"HSE06": 3.2, "DD-PBE0": 2.93, "r²SCAN": 4.8, "PBEsol": 2.6}, "core's_part_of_a_in_HSE06_MHz": -1.13, "axial_b_MHz": {"HSE06": -0.2, "DD-PBE0": -0.19, "r²SCAN": -0.24, "PBEsol": -0.15}, "principal_values_in_HSE06_MHz": [3.48, 3.31, 2.8], "axis_of_b_in_HSE06": "0.11 0.00 0.99", "quadrupole_coupling_eQVzz/h_MHz": {"HSE06": 20.8, "DD-PBE0": 20.0, "r²SCAN": 19.5, "PBEsol": 17.2}, "η_in_HSE06": 0.07}, {"nucleus": "⁴⁷Ti", "count": 1, "place_Å": "2.53 -0.01 -3.55", "from_the_nearest_atom_with_the_most_spin_Å": 2.35, "neighbours": "6 O at 1.87 to 2.35 Å", "spin_on_each_atom": {"HSE06": -0.008, "DD-PBE0": -0.008, "r²SCAN": -0.009, "PBEsol": -0.009}, "spin_in_its_sphere_in_HSE06": {"p": -0.002, "d": -0.007}, "isotropic_a_MHz": {"HSE06": 1.36, "DD-PBE0": 1.28, "r²SCAN": 1.87, "PBEsol": 1.26}, "core's_part_of_a_in_HSE06_MHz": -0.39, "axial_b_MHz": {"HSE06": -0.02, "DD-PBE0": -0.03, "r²SCAN": -0.06, "PBEsol": -0.03}, "principal_values_in_HSE06_MHz": [1.4, 1.36, 1.31], "quadrupole_coupling_eQVzz/h_MHz": {"HSE06": 34.6, "DD-PBE0": 33.3, "r²SCAN": 33.5, "PBEsol": 28.7}, "η_in_HSE06": 0.04}], "agreement_between_methods": {"about": "Each is against HSE06. The overlap is 1 − Σ|s − s′|/Σ(|s| + |s′|) over all atoms, and is 1 where their spins are the same. The counts and the mean are over the shells above that have a principal value of 5 MHz or more in HSE06, and the mean is of the changes' sizes, in the principal value whose axis lies nearest to that of HSE06's largest.", "DD-PBE0": {"overlap_of_the_atoms'_spins": 0.96, "shells_with_the_same_sign_of_a": "4 of 4", "same_strongest_shell": true, "mean_change_in_the_largest_principal_value_percent": 6}, "r²SCAN": {"overlap_of_the_atoms'_spins": 0.93, "shells_with_the_same_sign_of_a": "4 of 4", "same_strongest_shell": true, "mean_change_in_the_largest_principal_value_percent": 16}, "PBEsol": {"overlap_of_the_atoms'_spins": 0.81, "shells_with_the_same_sign_of_a": "4 of 4", "same_strongest_shell": true, "mean_change_in_the_largest_principal_value_percent": 23}}, "host_crystal": {"space_group": "I4_1/amd", "primitive_cell_Å": ["-3.7775 0.0000 0.0000", "0.0000 -3.7775 0.0000", "1.8888 1.8888 4.7904"], "supercell_matrix": [[2, -1, 2], [1, -2, -2], [4, 1, 1]], "nearest_image_Å": 12.8}, "run_times": ["a rough start in PBEsol or PBEsol+U, an HSE06 relaxation, and the couplings in HSE06 and then in the three other methods, in VASP (163 atoms): 12,595 s on 16 vCPUs (AMD EPYC)."]}